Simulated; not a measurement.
{"formula": "KPb2ScCl8", "space_group": "P2/m", "property": "spin–orbit splittings at the band edges", "method": {"name": "r²SCAN with spin–orbit coupling", "program": "dft", "known_error": "In our tests on 11 semiconductors with no atom heavier than tellurium, r²SCAN's split-off energies were typically 5% under the measured ones (in Carrier and Wei, arXiv:cond-mat/0403409), while its gaps are usually too narrow, and its spin splittings have had only one test against measurement (Sakano et al., arXiv:1205.3005)."}, "notes": ["The bands, and so the gap, were made self-consistent with spin–orbit coupling, with no atom moved.", "The crystal has an inversion, which with time reversal keeps every level twofold, so no band's spins are split.", "Coordinates of k are in the reciprocal axes of the conventional cell.", "The remaining notes are on the crystal's structure and ground state.", "The gap of a halide in r²SCAN+rVV10 is typically 25 to 35% too narrow, by our tests.", "With spin–orbit coupling a gap in r²SCAN+rVV10 is usually too narrow, so it needn't be nearer the real one than the gap without."], "values": {"r²SCAN_gap_without_the_coupling_eV": 3.38, "r²SCAN_gap_with_the_coupling_eV": 3.13, "valence_top_at": "zone-boundary point k = (0.5, 0, 0)", "conduction_bottom_at": "zone-boundary point k = (0.5, 0, 0)", "valence_spin_splitting_meV": 0, "valence_spin_splitting_coefficient_α_eV_Å": 0, "conduction_spin_splitting_meV": 0, "conduction_spin_splitting_coefficient_α_eV_Å": 0}, "structure": {"cell": {"a": 6.307, "b": 8.572, "c": 6.591, "beta": 90.87}, "sites": [["K", "1a", 0, 0, 0], ["Pb", "2l", 0.5, 0.2553, 0.5], ["Sc", "1b", 0, 0.5, 0], ["Cl", "2m", 0.2597, 0, 0.6249], ["Cl", "2n", 0.215, 0.5, 0.6816], ["Cl", "4o", 0.2368, 0.2922, 0.1397]], "relaxed_in": "r²SCAN+rVV10", "starting_structure": "a calculated one from the Alexandria database"}, "ground_state": {"method": "r²SCAN+rVV10", "program": "dft", "energy_above_hull_meV_per_atom": 64, "magnetic_order": "none"}, "notes_on_the_results": {"notes": ["Without the coupling, neither edge is a threefold level that lies clear of the other bands, so no split-off energy is given."]}, "run_times": {"this_property": ["r²SCAN single point, 2 runs (12 atoms): 14 s (36 k-points) and 25 s (96 k-points) on 4 vCPUs (Intel Xeon).", "r²SCAN single point with band energies (12 atoms, 36 k-points, bands at 89 k-points): 11 s on 16 vCPUs (Intel Xeon).", "r²SCAN single point with band energies, 2 runs (12 atoms, 36 k-points): 15 s (bands at 10 k-points) and 25 s (bands at 31 k-points) on 4 vCPUs (Intel Xeon).", "r²SCAN+SOC single point with band energies (12 atoms, 36 k-points, with a search for the band edges over many further k-points): 13 s on 16 vCPUs (Intel Xeon).", "Together these used 12 vCPU-minutes."]}}